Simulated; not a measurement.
{"property": "capture of carriers at a defect's level", "host": "Hf₀.₅Zr₀.₅O₂ in hafnia's polar orthorhombic form, with Hf and Zr in alternate (001) planes", "formula": "HfZrO4", "space_group": "Pc", "defect": "La on a site of Zr next to an interstitial H", "symbol": "La_Zr–H_i", "level": "(+2/+1)", "series": ["Capture at the levels of La_Zr–H_i in Hf₀.₅Zr₀.₅O₂ in hafnia's polar orthorhombic form, with Hf and Zr in alternate (001) planes", "Capture at the (+2/+1) level of La_Zr in Hf₀.₅Zr₀.₅O₂ in hafnia's polar orthorhombic form, with Hf and Zr in alternate (001) planes, alone and with a neighbouring defect", "Capture at the (+2/+1) level of H_i in Hf₀.₅Zr₀.₅O₂ in hafnia's polar orthorhombic form, with Hf and Zr in alternate (001) planes, alone and with a neighbouring defect"], "method": "Every value is calculated by DFT, and not measured, in our plane-wave PAW DFT code. Each is under its method's name: the screened hybrid HSE06; DD-r²SCAN, which is r²SCAN with a share of 1/ε∞ = 0.205 of unscreened exact exchange; the middle-range hybrid HISS; or plain r²SCAN, whose gap is too narrow. The cell has 144 sites, on r²SCAN's lattice, with one mean-value k-point and smooth cutoffs centred on 510 eV (HSE06 and HISS) and 540 eV (DD-r²SCAN and r²SCAN). Each charge's start came from a search of many sites, shapes and spins in r²SCAN and HSE06, on an earlier build. HSE06 relaxed those starts. To find two states that a downhill path joins, one charge's structure is then given the other charge and relaxed. Each method relaxed both states at those spins, and followed each along the line through the minima, with closed shells kept unpolarised. Lower electronic states were searched for at both minima's structures, and not at the other points. The points take a looser SCF tolerance than the default, which moved a test's energy by under 0.2 meV. Where the carrier leaves its orbital on the defect, the difference of the two curves is extended as a straight line. Levels have Kumagai and Oba's correction (Phys. Rev. B 89, 195205), and count from that method's own band edges. The ions beyond the cell are added, as a second vibration that a point charge displaces, to the relaxation energies, Huang–Rhys factors, light, barriers and cross-sections. Cross-sections follow Alkauskas, Yan and Van de Walle (Phys. Rev. B 90, 075202), on each method's anharmonic curves. All take HSE06's electron–phonon coupling with the bands within 26 meV of the edge, uncorrected for the cell's charge, and a point charge's Sommerfeld factor at HSE06's harmonic mean mass. That analysis is by our own code. There is no spin–orbit coupling, dispersion term, vibrational entropy or narrowing of the gap by vibrations.", "lab_check": {"result": "This kind missed most of the marks that were set before it was compared with measurements. Only its levels passed. The figures are HSE06's, mostly for Si, Ge and GaN, and no gate oxide or silicon nitride was checked.", "levels": "Passed in HSE06 and DD-r²SCAN, and missed in the other two. 55 of 57 were found, and missed by 0.13 eV on average (10% of the gap), and by up to 0.67. DD-r²SCAN's missed by 0.13, HISS's by 0.18 and r²SCAN's by 0.28. Differences within a host missed by 0.14 eV, which is 90% of their mean size, though those over 0.2 eV had the right sign in 93% of pairs. The only three in oxides (Ga₂O₃ and ZnO) were all about 0.4 eV too shallow (34 to 71% of their depth). HSE06's gaps of GaN and AlN are 8% too narrow, and the other hybrids' 5 to 16% too wide. Oxides' gaps may be further off.", "relaxation_energies": "Missed. 20 were too large by 0.17 eV on average (53% of the measured mean), as an offset and not a factor, and the other hybrids' were larger still. In GaN about 0.07 eV of that comes from how the measured ones are defined. Changes within a host were good to 28%, and those over 0.1 eV had the right sign in 96% of pairs. Ten phonon energies were 37% too low, largely as they leave out the ions beyond the cell.", "light": "Missed. All 16 energies were too low, by 0.45 eV on average (17%; DD-r²SCAN's missed by 12% and HISS's by 11%) and by up to 1.3 in ZnO, though changes over 0.2 eV within a host all had the right sign. Ten widths in GaN were within 11% on average, but their order was unreliable.", "cross_sections": "Missed badly. 30 of 44 got a value. The 16 that release under three times their relaxation energy were off by a median factor of 10, and by up to 10⁵. The other 14 were off by a median factor of about 6,000, and by up to 10¹⁰ or more, nearly all too low, as were all 7 at attractive centres.", "barriers": "Missed. The cross-sections' own had a value for only 11, which missed by 0.02 eV on average, or as much as their size. Of the 16 classical barriers on the curves, 8 were under 0.1 eV, and the rest were 0.12 to 2.3 eV. So a high barrier or a small cross-section here doesn't show that the real capture is slow."}, "known_error": "A random sample, of 69 levels of 25 defects, was repeated in HSE06 in a cell about twice as large, at one k-point. In gaps over 2 eV the levels moved by 0.3% of the gap on average, the relaxation energies by 1.5% of their mean and the barriers by 5% of theirs. In narrower gaps those were 1.3%, 7% and 27%, the last mostly in a few cases. Cross-sections typically moved under twofold, but at worst by over 10⁵ (in Ge). By the later, fuller set of those repeats, about one in nine distances between the minima, and one in seven Huang–Rhys factors, moved by 10% or more. Searching 26 crossings in all coordinates changed their barriers by about 20% of their mean, and lowered 5 by over 0.1 eV. In a small cell, VASP's HSE06 repeated 172 sums of the two relaxation energies to 0.3% of their mean in the wider gaps, and to 0.5% in the narrower. In one more it ended in another electronic state, and was 55% higher. A barrier that rests on an extended curve is rough. Searching 61 defects again, with three times the random moves, found a lower state at 7 of their 183 stable charges (4%).", "definitions": "Q is the mass-weighted distance along the straight line from the higher charge's minimum (x = 0) to the lower's (x = 1). A charge's relaxation energy is its energy at the other's structure above its own minimum. Its phonon energy is from the cell's curvature along Q about that minimum, and its Huang–Rhys factor counts the phonons in its relaxation. A barrier on the curves is the least classical energy at which the two states meet, with the carrier at its band's edge. Tunnelling or a crossing off the line can make a real activation energy far lower, and a repulsive centre's field adds to it. Marcus's is (released − λ)²/4λ, for the mean relaxation energy λ, where the two are within twofold. A capture is inverted if it releases more than the final charge's relaxation energy. Light's energies are vertical ones, between the level and that band's edge. They're given where they lie in the gap and both charges keep the carrier on the defect, and don't show that it glows. A width is at half height, for a Gaussian. It takes one vibration along the line for all those in the cell, and so is narrower than they would give wherever soft and stiff ones both take part. A cross-section is for direct capture by many phonons alone, into one final structure, and is the coefficient over √(3kT/m), with the density-of-states mass. It leaves out capture through excited or hydrogen-like states, other vibrations, Auger capture and light, so a real one can be far larger. The carrier is taken to be in its band, though many oxides trap holes by themselves. A host's atom between the sites, with an empty site beside it, has sometimes just swung aside by about 1 Å, with its bonds whole. A small v is a vacancy.", "notes_with_values_in_HSE06_unless_they_name_another_method": ["In this host HSE06 traps a hole with no defect, about 0.35 eV from its band's edge. So a defect binds one only by as much as its level is deeper than that.", "Some of these results are doubtful; see the notes after them."], "band_gap_eV": {"HSE06": 5.62, "DD-r²SCAN": 6.33, "HISS": 6.49, "r²SCAN": 4.47}, "level_above_valence_band_eV": {"HSE06": 0.49, "DD-r²SCAN": 0.89, "HISS": 0.97, "r²SCAN": -0.1}, "distance_between_the_minima_u½Å": {"HSE06": 3.05, "DD-r²SCAN": 3.3, "HISS": 3.44, "r²SCAN": 2.6}, "longest_move_of_an_atom_Å": {"HSE06": 0.27, "DD-r²SCAN": 0.16, "HISS": 0.17, "r²SCAN": 0.22}, "part_of_each_relaxation_energy_from_ions_beyond_the_cell_eV": 0.29, "states": [{"charge": 2, "net_spin_μB": 2, "structure_in_HSE06": "One La lies on a 7-fold site of Zr, with 8 O at 2.30 to 2.84 Å and 1 H at 2.92 Å. One H lies between the sites, with 1 O at 0.97 Å. Those two atoms are 2.92 Å apart.", "relaxation_is_a_rough_one_from_an_extended_curve_in": "HSE06, DD-r²SCAN, HISS and r²SCAN", "relaxation_energy_eV": {"HSE06": 1.03, "DD-r²SCAN": 1.15, "HISS": 1.34, "r²SCAN": 0.78}, "phonon_energy_meV": {"HSE06": 28, "DD-r²SCAN": 27, "HISS": 28, "r²SCAN": 24}, "Huang_Rhys_factor": {"HSE06": 30.0, "DD-r²SCAN": 36.0, "HISS": 42.0, "r²SCAN": 24.0}}, {"charge": 1, "net_spin_μB": 1, "structure_in_HSE06": "One La lies on a 7-fold site of Zr, with 8 O at 2.30 to 2.91 Å and 1 H at 2.92 Å. One H lies between the sites, with 1 O at 0.97 Å. Those two atoms are 2.92 Å apart.", "relaxation_energy_eV": {"HSE06": 1.44, "DD-r²SCAN": 1.36, "HISS": 1.45, "r²SCAN": 0.94}, "phonon_energy_meV": {"HSE06": 32, "DD-r²SCAN": 30, "HISS": 30, "r²SCAN": 30}, "Huang_Rhys_factor": {"HSE06": 40.0, "DD-r²SCAN": 40.0, "HISS": 43.0, "r²SCAN": 25.0}}], "electron_capture": {"reaction": "La_Zr–H_i(+2) + e⁻ → La_Zr–H_i(+1)", "centre": "attractive", "energy_released_eV": {"HSE06": 5.13, "DD-r²SCAN": 5.44, "HISS": 5.52, "r²SCAN": 4.57}, "barrier_rests_on_an_extended_curve_in": "HSE06, DD-r²SCAN, HISS and r²SCAN", "barrier_on_the_curves_eV": {"DD-r²SCAN": "over 2.5", "HISS": "over 2.5", "r²SCAN": "over 2.5"}, "Marcus's_barrier_eV": {"HSE06": "over 2.5", "DD-r²SCAN": "over 2.5", "HISS": "over 2.5", "r²SCAN": "over 2.5"}, "emitted_light_eV": {"HSE06": 3.69, "DD-r²SCAN": 4.08, "HISS": 4.08, "r²SCAN": 3.63}, "its_width_at_0_K_eV": {"HSE06": 0.62, "DD-r²SCAN": 0.55, "HISS": 0.56, "r²SCAN": 0.45}, "doubts_on_the_cross_section": "In HSE06 the capture releases over three times its relaxation energy, where one vibration gives far too little, and other routes usually take over. An attractive centre often captures much faster through its hydrogen-like states.", "direct_multiphonon_cross_section_at_300_K_cm²": {"HSE06": "under 1e-24", "DD-r²SCAN": "under 1e-24", "HISS": "under 1e-24", "r²SCAN": "under 1e-24"}, "in_HSE06": {"coupling_eV_per_u½Å": 0.011, "coupling_taken_at": "La_Zr–H_i(+2)", "Sommerfeld_factor_at_300_K": 18.0}}, "hole_capture": {"reaction": "La_Zr–H_i(+1) + h⁺ → La_Zr–H_i(+2)", "centre": "repulsive", "energy_released_eV": {"HSE06": 0.49, "DD-r²SCAN": 0.89, "HISS": 0.97, "r²SCAN": -0.1}, "barrier_rests_on_an_extended_curve_in": "HSE06, DD-r²SCAN, HISS and r²SCAN", "barrier_on_the_curves_eV": {"HSE06": 0.09, "DD-r²SCAN": 0.02, "HISS": 0.03}, "Marcus's_barrier_eV": {"HSE06": 0.11, "DD-r²SCAN": 0.03, "HISS": 0.03, "r²SCAN": 0.27}, "absorbed_light_that_frees_the_carrier_eV": {"HSE06": 1.93, "DD-r²SCAN": 2.25, "HISS": 2.42, "r²SCAN": 0.83}, "direct_multiphonon_cross_section_at_300_K_cm²": {"HSE06": 3.5e-17, "DD-r²SCAN": 5.2e-16, "HISS": 3.3e-16, "r²SCAN": 1.6e-20}, "its_range_among_the_hybrids_in_decades": 1.2, "in_HSE06": {"coupling_eV_per_u½Å": 0.041, "coupling_taken_at": "La_Zr–H_i(+2)", "Sommerfeld_factor_at_300_K": 0.016, "coefficient_at_300_K_cm³_per_s": 2.6e-10, "cross_section_cm²": {"150 K": 3.8e-18, "450 K": 1e-16}, "its_activation_energy_near_300_K_eV": 0.08}}, "agreement_between_methods": {"the_level_lies": {"in the gap's lower half": "HSE06, DD-r²SCAN and HISS", "outside the gap": "r²SCAN"}, "the_lower_barrier_on_the_curves_is": {"the hole's": "HSE06, DD-r²SCAN, HISS and r²SCAN"}, "the_electron's_capture_is": {"inverted": "HSE06, DD-r²SCAN, HISS and r²SCAN"}, "the_hole's_capture_is": {"not inverted": "HSE06, DD-r²SCAN, HISS and r²SCAN"}, "range_of_λ_among_the_hybrids_as_percent_of_its_mean": 12}, "atoms_in_HSE06": {"orbital_that_takes_the_carrier": "By Löwdin's projections at x = 0.5 and one k-point, which can make like atoms differ, it has 43% on O12 (mostly p), 32% on O7 (mostly p) and 6% on O15 (mostly p), and 11% on the half of the atoms that is furthest from the defect.", "bonds_and_near_distances_that_change_most_Å_from_+2_to_+1": ["O7–O12 2.30 → 2.68", "O12–Hf4 2.320 → 2.127", "O14–Hf2 2.157 → 2.241", "O7–Hf3 2.086 → 2.004", "Zr2–O13 2.248 → 2.330", "O7–La1 2.442 → 2.361", "O11–La1 2.839 → 2.913"], "columns": "atom | place at x = 0, in Å from the defect's middle | move to x = 1, in Å | moments at x = 0 and 1, in μB | Bader charges likewise", "nearest_atoms": ["La1 | 0.05 1.45 0.16 | 0.00 0.00 0.02 | 0.06 0.05 | 2.21 2.20", "H1 | -0.05 -1.45 -0.16 | 0.00 0.00 0.00 | 0.00 0.00 | 0.58 0.58", "O1 | 0.67 -2.01 -0.48 | 0.00 0.00 0.00 | 0.00 0.00 | -1.32 -1.32", "O2 | -1.18 -0.19 -1.17 | 0.00 0.00 0.00 | 0.00 0.00 | -1.39 -1.40", "O3 | -1.85 -2.80 -0.51 | 0.00 0.00 0.00 | 0.00 0.00 | -1.37 -1.37", "O4 | 1.42 0.19 1.50 | 0.01 0.00 0.00 | 0.00 0.00 | -1.38 -1.38", "O5 | 0.82 3.47 -0.63 | 0.01 0.00 0.01 | 0.48 0.48 | -1.04 -1.04", "O6 | -1.92 2.41 -0.70 | -0.02 -0.01 0.03 | 0.00 0.00 | -1.34 -1.35", "Hf1 | 0.24 -1.00 -2.50 | 0.00 0.00 0.01 | 0.00 0.00 | 2.77 2.77", "O7 | -0.92 2.50 2.14 | 0.21 -0.14 0.08 | 0.40 0.00 | -1.13 -1.36", "O8 | 1.61 0.16 -1.21 | 0.01 -0.01 0.00 | 0.00 0.00 | -1.38 -1.38", "O9 | -1.31 -0.11 1.48 | -0.02 0.00 -0.01 | 0.01 0.01 | -1.38 -1.38", "Zr1 | -0.13 -3.90 0.19 | 0.00 0.00 0.00 | 0.00 0.00 | 2.74 2.74", "O10 | -0.63 -2.77 1.98 | 0.00 0.01 0.00 | 0.01 0.01 | -1.37 -1.37", "O11 | 1.81 2.88 1.86 | 0.10 0.03 0.02 | 0.02 0.00 | -1.39 -1.39", "Hf2 | -2.40 1.15 2.77 | 0.01 0.14 -0.04 | -0.01 0.00 | 2.77 2.78", "Hf3 | 0.28 4.10 2.74 | -0.01 -0.07 0.00 | 0.01 0.00 | 2.78 2.77", "Zr2 | -2.71 4.05 0.09 | -0.04 -0.04 0.07 | 0.00 0.00 | 2.73 2.73", "O12 | -3.17 2.91 1.95 | -0.13 0.06 0.01 | 0.49 0.00 | -1.06 -1.38", "O13 | -1.14 5.05 -1.18 | 0.01 0.00 0.01 | 0.00 0.00 | -1.38 -1.38", "O14 | -1.12 -0.09 3.99 | -0.01 0.01 0.00 | 0.00 0.00 | -1.38 -1.38", "O15 | -5.82 2.32 2.00 | -0.09 -0.01 -0.01 | 0.03 0.00 | -1.36 -1.38", "Hf4 | -5.04 4.04 2.73 | 0.03 -0.05 -0.03 | 0.01 0.00 | 2.78 2.78"]}, "curves_in_HSE06": {"columns": "x | Q in u½Å | the cell's energy in eV above its own minimum, of La_Zr–H_i(+2) | of La_Zr–H_i(+1). Brackets mark a point that the curve leaves out, as one charge's electrons are changing their state there or before it, and a dash one that wasn't obtained.", "points": ["-1.50 | -4.56 | 2.631 | –", "-1.14 | -3.48 | 1.427 | –", "-0.78 | -2.38 | 0.624 | –", "-0.41 | -1.25 | 0.161 | (1.569)", "0.00 | 0.00 | 0.000 | 1.157", "0.25 | 0.76 | 0.054 | 0.643", "0.50 | 1.52 | 0.203 | 0.283", "0.75 | 2.28 | 0.427 | 0.070", "1.00 | 3.05 | (0.656) | 0.000", "1.35 | 4.12 | (0.782) | 0.139", "1.73 | 5.28 | – | 0.603", "2.12 | 6.44 | – | 1.409", "2.50 | 7.63 | – | 2.616"]}, "host_crystal": {"primitive_cell_Å": ["0.0000 5.0511 0.0000", "-0.0077 0.0000 5.0781", "5.2654 0.0000 -0.0080"], "supercell_matrix": [[-2, 1, -1], [1, -2, -1], [-1, -2, 1]], "nearest_image_Å": 12.5, "means_over_directions_in_r²SCAN": {"optical_permittivity": 4.88, "static_permittivity": 23.6, "mean_longitudinal_optical_phonon_meV": 83}, "masses_of_one_band_and_valley_in_HSE06": {"electron": {"density_of_states": 1.8, "harmonic_mean": 1.8}, "hole": {"density_of_states": 2.5, "harmonic_mean": 1.7}}}, "notes_on_the_results": {"notes_with_values_in_HSE06_unless_they_name_another_method": ["The search for starts, in HSE06 or r²SCAN, met a state well under its own lowest La_Zr–H_i(+2), at this charge or another, in which the host had rearranged further or another defect had formed. That state wasn't taken as a start.", "The search for starts, in HSE06 or r²SCAN, met a state well under its own lowest La_Zr–H_i(+1), at this charge or another, in which the host had rearranged further or another defect had formed. That state wasn't taken as a start.", "In the search for starts this pair at +2 lay above its separated parts at every Fermi level, so there it isn't bound, and would last only while they can't move.", "In r²SCAN the level lies outside the gap, so one of the two charges would give up its carrier to a band.", "With no defect, this host traps two holes in HSE06 as an O–O bond, and this level is little deeper than that, if at all. "]}, "run_times": ["HSE06 relaxation and search for lower electronic states in our DFT code, 3 runs (145 atoms): 34 to 40 s each on one H100.", "HSE06 in our DFT code: both charges' relaxations, the points of both curves, and the searches for lower electronic states (145 atoms): 286 s on one H100.", "HSE06 relaxation of the perfect supercell, and band edges in the primitive cell, in our DFT code (144 atoms): 24 s on one H200.", "HSE06 electron–phonon couplings with the band edges in our DFT code (145 atoms): 107 s on one H100.", "DD-r²SCAN in our DFT code: both charges' relaxations, the points of both curves, and the searches for lower electronic states (145 atoms): 335 s on one H100.", "DD-r²SCAN relaxation of the perfect supercell, and band edges in the primitive cell, in our DFT code (144 atoms): 24 s on one H200.", "HISS in our DFT code: both charges' relaxations, the points of both curves, and the searches for lower electronic states (145 atoms): 343 s on one H100.", "HISS relaxation of the perfect supercell, and band edges in the primitive cell, in our DFT code (144 atoms): 34 s on one H200.", "r²SCAN in our DFT code: both charges' relaxations, the points of both curves, and the searches for lower electronic states (145 atoms): 1,834 s on 32 vCPUs (AMD EPYC 9755).", "r²SCAN relaxation of the perfect supercell, and band edges in the primitive cell, in our DFT code (144 atoms): 17 s on 32 vCPUs (AMD EPYC)."]}